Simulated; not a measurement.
{"series": "Guests put into the same voids of amorphous TiSi, in which only the guest changes", "guest": "Y", "host": "amorphous TiSi", "what": "One extra Y atom, put in turn into each cell's roomiest void and the roomiest that lies 4.5 Å or more from that, and the lowest way that was found out of the place in which it comes to rest. That can be the site of a host atom, which it has pushed away. These are single hops, often uphill or with neighbours moving too, and not a path across the film.", "method": "Plane-wave PAW DFT in our DFT code, in neutral cells at the host's own lattice, with a Gaussian smearing of 0.1 eV and no vibrational terms. r²SCAN relaxed the atoms to about 0.025 eV/Å, and ran climbing-image elastic bands to 0.06, at the one k-point (¼, ¼, ¼) and without the program's default test that a top has only one unstable direction. Its energies are single points with a search for lower electronic states, on a shifted 2×2×2 mesh, with a smooth cutoff centred on 510 eV, and are extrapolated to no smearing. PBEsol and RPBE have the same structures, scaled to the host's volume in that functional, with no relaxation or search of their own, so a very low barrier can come out negative. They start from r²SCAN's state, or for a foreign guest from V to Ni afresh, with a moment on it.", "search": "The learned potential PET-MAD-S 1.6 let the guest fall, up to six times, to any lower state that it found within 2 Å or behind a barrier under 0.3 eV. It then pulled it in up to 16 directions until it rested in a well 2 Å or more away, and relaxed up to six of those paths. r²SCAN ran up to four of the lowest. From r²SCAN's start, another learned potential then made bands to up to 32 points around the guest, and r²SCAN ran up to three of the lowest. Where r²SCAN met a lower start, both searches proposed again from there, for up to six rounds in all. r²SCAN's lowest band from the last start that moves the guest 1.8 Å or more is given, with any that ends in a well preferred.", "definitions": "The solution energy is the cell's with the guest, less the host's and that of an atom of the guest's element. Where the host relaxed to a lower state once the guest was taken out, that state is the reference (host_settled_by_eV). The barrier is the path's top over its start, and the top over the element is the sum of those two. Any settling of the glass along the path counts in its top and end. An element's reference is its crystal, relaxed in each functional: hexagonal close-packed Y (μB an atom: 0.7 in r²SCAN, though the real metal is no magnet). A rate is (kT/h) exp(−barrier/kT), with that prefactor assumed, for a guest that is already at the start. It ignores the hop back, and so is no rate of diffusion. Neighbours lie within 0.45 Å of the sum of the two covalent radii. Charges and volumes are Bader's, and are null where the program warned of unstable basins at or beside the guest, and for Be, whose charges proved erratic. Moments are Hirshfeld's, and in a host that is otherwise no magnet a small one on the cell alone may be an artefact. atoms_near lists those within 3.6 Å of the guest, by their x, y and z from it in Å. band is at the one k-point, and gives each image's distance of the guest from its start in Å, and its energy in eV. Of the other bands, an unfinished one was usually stopped as too high, so its top is no saddle, and one to no well ends under 0.05 eV below its top. band's_warnings are the program's own codes. estimated_change_at_a_relaxed_volume_eV comes from the pressures and the bulk modulus, and isn't included in any value.", "lab_check": "This missed its check. It rests on three loose measurements of Cu's activation energy, with a mark of 25% on average. The last probably includes the energy of solution, and our mean top over the element is 58% under it. We found no value that we could use for amorphous Ta–N, Ta–Si–N, Ti–Si–N, W–N or a carbide. In 32 scored cases in metallic glasses the same barrier was on average 53% off, and too low in all. So these single hops' barriers and rates shouldn't be taken for those of long-range diffusion. No solution energy was checked.", "known_errors": "Sites differ, so in nitrides and carbides a case's mean solution energy has a standard error of about 0.24 eV (34% of its typical size), and its mean barrier one of 0.23 eV (18%). In other hosts those are 0.16 eV (26%) and 0.18 eV (16%). A missed path leaves a barrier too high, and a missed site leaves a solution energy too high and usually its barrier too low. A settling of the glass that no run exposed counts as binding, and leaves a solution energy too low. The later rounds of the search lowered the first round's top by over 0.1 eV in 161 of 791 voids. In 5% of hops the motion across the top is chiefly the host's, so the barrier of the guest's own step may differ. In 15 cases, a search twice as hard from another seed moved 90 solution energies by a mean of 0.24 eV (31% of their mean size): 22 down and 14 up by over 0.1 eV, and at worst by 2.0. It moved 88 barriers by a mean of 0.29 eV (22% of their mean size): 22 down and 24 up by over 0.1 eV, and at worst by 2.5. It moved those 15 cases' mean barriers by a mean of 0.16 eV (12% of their mean size). Going from the one k-point to the mesh moved 1309 barriers of voids and vacancies by a mean of 0.05 eV (5% of their mean size), and a 3×3×3 mesh then moved 16 voids' barriers by a mean of 0.02 eV (1% of their mean size). VASP's r²SCAN, on the same structures, differed from 23 barriers by a mean of 0.005 eV (0.5% of their mean size). The test of a top's order left 13 voids' barriers unchanged, 12 of them in metallic glasses. Three more, in trial cells of nitrides, gave no comparison, as the repeat found a lower start. No larger cell was tried.", "the_host": {"cells": "3 periodic cells with no surface, chosen from four or five for a low energy and no strong Bragg peak, though so small a cell can be partly ordered or demixed. Learned potentials quenched them from the melt (NEP89, under 1 GPa, at about 2, 10 and 30 K/ps). The learned PET-MAD-S 1.6 annealed each briefly and kept whichever of 450 or more local disturbances, swaps of unlike atoms among them, lowered it, and r²SCAN relaxed it to about zero stress. Such a glass can still settle further, and a deposited film can be more porous, less pure or crystalline.", "atoms_in_a_cell": {"Si": 54, "Ti": 54}, "in_r²SCAN_without_spin": {"density_g_cm3": 4.21, "one_cell's_rough_bulk_modulus_GPa": 140, "states_at_the_Fermi_level_per_eV_and_atom": 0.58, "mean_Bader_charges_e": {"Si": -1.16, "Ti": 1.16}}}, "over_the_voids": {"solution_energy_eV": {"count": 6, "mean": {"r²SCAN": 0.03, "PBEsol": 0.09, "RPBE": 0.06}, "r²SCAN's_range": [-2.38, 1.02], "r²SCAN's_standard_error": 0.5, "methods'_agreement_beyond_0.05_eV": {"on_each_member's_sign": {"agree": 6, "disagree": 0}, "on_each_pair's_order": {"agree": 13, "disagree": 1, "too_close_to_tell": 1}}}, "barrier_eV": {"count": 6, "mean": {"r²SCAN": 2.31, "PBEsol": 2.45, "RPBE": 2.19}, "r²SCAN's_range": [1.61, 3.72], "r²SCAN's_standard_error": 0.32, "methods'_agreement_beyond_0.05_eV": {"on_each_member's_sign": {"agree": 6, "disagree": 0}, "on_each_pair's_order": {"agree": 14, "disagree": 1}}}, "top_over_the_element_eV": {"count": 6, "mean": {"r²SCAN": 2.35, "PBEsol": 2.54, "RPBE": 2.25}, "r²SCAN's_range": [1.34, 3.45], "r²SCAN's_standard_error": 0.33, "methods'_agreement_beyond_0.05_eV": {"on_each_member's_sign": {"agree": 6, "disagree": 0}, "on_each_pair's_order": {"agree": 14, "disagree": 1}}}}, "voids": [{"cell": 1, "solution_energy_eV": {"r²SCAN": 0.06, "PBEsol": 0.06, "RPBE": 0.09}, "barrier_eV": {"r²SCAN": 1.61, "PBEsol": 1.72, "RPBE": 1.41}, "top_over_the_element_eV": {"r²SCAN": 1.67, "PBEsol": 1.78, "RPBE": 1.51}, "end_over_start_eV": {"r²SCAN": 1.55, "PBEsol": 1.47, "RPBE": 1.36}, "log10_of_the_hop's_rate_per_s": {"100 °C": {"r²SCAN": -8.8, "PBEsol": -10.3, "RPBE": -6.2, "spread": 4.1}, "400 °C": {"r²SCAN": 1.1, "PBEsol": 0.3, "RPBE": 2.6, "spread": 2.3}}, "host_settled_by_eV": {"r²SCAN": 0.14}, "in_r²SCAN": {"start's_distance_from_the_void_Å": 1.7, "at_the_start": {"neighbours": {"Si": {"count": 8, "shortest_Å": 2.67, "mean_Å": 2.89}, "Ti": {"count": 9, "shortest_Å": 2.79, "mean_Å": 3.4}}, "charge_e": 1.4, "volume_Å³": 14.1, "moment_μB": 0.0, "atoms_near": "Si -0.72 0.22 2.56; Si -2.65 -0.38 0.17; Si 2.51 0.76 -0.77; Si 0.84 2.63 -0.15; Ti 0.52 -2.61 -0.83; Si 2.35 -1.42 0.94; Si -1.63 -2.43 0.36; Si 0.58 -0.90 -2.87; Ti 0.92 1.62 -2.57; Ti -1.80 -1.77 -2.20; Si -1.69 0.77 -2.82; Ti -1.52 2.79 -1.24; Ti 0.00 -2.56 2.36; Ti -2.62 1.78 1.50; Si 2.59 1.96 1.42; Ti 0.24 2.49 2.58"}, "host_atoms_displaced_over_1_Å_at_the_start": {"Si": 1, "Ti": 2}, "rise_in_the_cell's_pressure_on_insertion_GPa": 2.55, "estimated_change_at_a_relaxed_volume_eV": {"solution_energy": -0.28, "barrier": -0.15}, "at_the_top": {"neighbours": {"Si": {"count": 6, "shortest_Å": 2.58, "mean_Å": 2.78}, "Ti": {"count": 9, "shortest_Å": 3.17, "mean_Å": 3.39}}, "charge_e": 1.4, "volume_Å³": 14.5, "moment_μB": 0.0, "atoms_near": "Si -1.07 2.29 -0.51; Si 0.92 -2.25 0.85; Si -2.25 -0.28 1.71; Si 0.23 -1.03 -2.65; Si -2.77 -0.34 -0.73; Si 1.75 2.03 1.17; Ti 0.22 -0.90 3.03; Ti -0.94 1.16 -2.79; Ti 3.17 -0.25 -0.03; Ti 1.40 2.57 -1.28; Ti -1.37 -2.72 -1.41; Ti -1.40 2.01 2.37"}, "moving_most_across_the_top": "Si, 2.9 Å from the guest", "at_the_end": {"neighbours": {"Si": {"count": 6, "shortest_Å": 2.62, "mean_Å": 2.74}, "Ti": {"count": 9, "shortest_Å": 2.66, "mean_Å": 3.32}}, "charge_e": 1.2, "volume_Å³": 14.0, "moment_μB": 0.0}, "jump_Å": 2.57, "neighbours_left_behind": 9, "other_atoms_that_moved_over_1_Å": ["Si 1.9", "Si 1.6", "Ti 1.1"], "band": [[0.0, 0.0], [0.2, 0.86], [0.8, 1.52], [1.4, 1.34], [1.5, 1.24], [1.8, 1.69], [2.3, 1.23], [2.3, 1.4], [2.3, 1.0], [2.3, 1.55], [2.6, 1.61]], "band's_warnings": ["neb_end_point"], "other_bands'_tops_eV": ["1.69", "2.43", "2.04 (unfinished)"], "moved_with_spin": false, "rise_in_the_cell's_pressure_from_start_to_top_GPa": 0.68}}, {"cell": 1, "took_the_site_of_a_host_atom": "Ti", "solution_energy_eV": {"r²SCAN": 0.39, "PBEsol": 0.61, "RPBE": 0.28}, "barrier_eV": {"r²SCAN": 2.0, "PBEsol": 2.3, "RPBE": 1.99}, "top_over_the_element_eV": {"r²SCAN": 2.38, "PBEsol": 2.91, "RPBE": 2.27}, "end_over_start_eV": {"r²SCAN": 1.33, "PBEsol": 1.46, "RPBE": 1.41}, "log10_of_the_hop's_rate_per_s": {"100 °C": {"r²SCAN": -14.1, "PBEsol": -18.1, "RPBE": -14.0, "spread": 4.1}, "400 °C": {"r²SCAN": -1.8, "PBEsol": -4.1, "RPBE": -1.8, "spread": 2.3}}, "in_r²SCAN": {"start's_distance_from_the_void_Å": 1.9, "at_the_start": {"neighbours": {"Si": {"count": 8, "shortest_Å": 2.89, "mean_Å": 2.98}, "Ti": {"count": 9, "shortest_Å": 3.04, "mean_Å": 3.42}}, "charge_e": 1.5, "volume_Å³": 14.9, "moment_μB": 0.0, "atoms_near": "Si -2.15 -1.91 -0.26; Si 1.11 1.88 -1.91; Si -1.17 0.98 2.51; Si 2.30 0.23 1.86; Si 1.65 -1.39 -2.03; Si -1.44 2.62 0.17; Ti -2.93 0.36 0.72; Ti 2.95 0.69 -0.52; Si -2.17 -0.43 -2.14; Ti -0.77 -1.99 2.23; Si 0.01 -3.12 0.10; Ti 2.21 -2.20 1.10; Ti -1.54 2.07 -2.21; Ti 0.02 0.14 -3.44"}, "host_atoms_displaced_over_1_Å_at_the_start": {"Si": 4, "Ti": 2}, "rise_in_the_cell's_pressure_on_insertion_GPa": 3.5, "estimated_change_at_a_relaxed_volume_eV": {"solution_energy": -0.44, "barrier": -0.46}, "at_the_top": {"neighbours": {"Si": {"count": 6, "shortest_Å": 2.72, "mean_Å": 2.9}, "Ti": {"count": 7, "shortest_Å": 2.85, "mean_Å": 3.35}}, "charge_e": 1.49, "volume_Å³": 15.7, "moment_μB": 0.1, "cell's_moment_μB": 0.9, "atoms_near": "Si -0.83 1.02 2.38; Si 1.32 -2.31 0.91; Ti -0.86 -1.00 -2.52; Si 2.20 0.24 -1.80; Si -2.67 -0.34 -0.97; Si -1.71 1.57 -1.72; Ti 2.90 -0.43 0.69; Ti 1.00 -0.59 2.89; Si -0.18 -3.12 -1.02; Ti -2.64 1.84 0.78; Si 2.36 1.62 1.98; Ti 0.30 1.66 -3.13"}, "moving_most_across_the_top": "the guest", "at_the_end": {"neighbours": {"Si": {"count": 7, "shortest_Å": 2.74, "mean_Å": 2.9}, "Ti": {"count": 8, "shortest_Å": 2.85, "mean_Å": 3.29}}, "charge_e": 1.45, "volume_Å³": 14.7, "moment_μB": 0.0}, "jump_Å": 2.76, "neighbours_left_behind": 10, "other_atoms_that_moved_over_1_Å": ["Si 1.6", "Si 1.5", "Ti 1.4", "Si 1.4", "Si 1.3", "Si 1.2", "Ti 1.1"], "band": [[0.0, 0.0], [0.1, 0.71], [0.1, 0.65], [0.2, 0.23], [0.1, -0.02], [0.1, 0.46], [0.6, 1.32], [1.6, 2.03], [2.5, 1.79], [2.8, 1.59], [2.8, 1.45]], "other_bands'_tops_eV": ["3.28 (unfinished)"], "moved_with_spin": false, "rise_in_the_cell's_pressure_from_start_to_top_GPa": 1.52}}, {"cell": 2, "solution_energy_eV": {"r²SCAN": 0.35, "PBEsol": 0.37, "RPBE": 0.4}, "barrier_eV": {"r²SCAN": 1.77, "PBEsol": 1.84, "RPBE": 1.7}, "top_over_the_element_eV": {"r²SCAN": 2.12, "PBEsol": 2.22, "RPBE": 2.11}, "end_over_start_eV": {"r²SCAN": 0.8, "PBEsol": 0.89, "RPBE": 0.79}, "log10_of_the_hop's_rate_per_s": {"100 °C": {"r²SCAN": -11.0, "PBEsol": -12.0, "RPBE": -10.1, "spread": 1.9}, "400 °C": {"r²SCAN": -0.1, "PBEsol": -0.7, "RPBE": 0.4, "spread": 1.1}}, "in_r²SCAN": {"start's_distance_from_the_void_Å": 1.0, "at_the_start": {"neighbours": {"Si": {"count": 7, "shortest_Å": 2.71, "mean_Å": 2.8}, "Ti": {"count": 10, "shortest_Å": 2.72, "mean_Å": 3.4}}, "charge_e": 1.35, "volume_Å³": 14.1, "moment_μB": 0.0, "atoms_near": "Si 0.18 -1.07 -2.48; Ti -0.94 1.94 1.66; Si 2.35 1.10 0.93; Si 1.11 -1.84 1.73; Si -2.21 -1.68 0.14; Si -2.14 1.57 -0.93; Si 1.82 -2.02 -0.93; Si 1.51 2.28 -0.98; Ti 2.55 0.19 -1.86; Ti -1.18 -1.53 2.52; Ti -0.02 1.59 -2.83; Ti -2.39 -0.84 -2.18; Ti -3.33 0.40 1.07"}, "host_atoms_displaced_over_1_Å_at_the_start": {"Si": 1}, "rise_in_the_cell's_pressure_on_insertion_GPa": 2.5, "estimated_change_at_a_relaxed_volume_eV": {"solution_energy": -0.22, "barrier": -0.09}, "at_the_top": {"neighbours": {"Si": {"count": 7, "shortest_Å": 2.79, "mean_Å": 2.97}, "Ti": {"count": 7, "shortest_Å": 2.74, "mean_Å": 3.09}}, "charge_e": 1.27, "volume_Å³": 14.9, "moment_μB": 0.1, "cell's_moment_μB": 0.3, "atoms_near": "Ti -1.08 0.20 -2.51; Ti 0.39 -0.34 2.73; Si 1.53 0.05 -2.34; Si -2.11 -0.45 1.84; Si 2.47 -0.06 1.42; Si -0.68 2.65 -0.82; Ti 0.99 -2.39 -1.48; Si -1.59 -2.18 -1.37; Si 1.21 -2.46 1.39; Ti -1.94 1.95 1.40; Ti -1.28 -2.68 1.17; Ti 0.95 2.80 1.39; Si 3.14 -0.87 -0.77; Ti -3.49 -0.61 -0.33"}, "moving_most_across_the_top": "Si, 2.8 Å from the guest", "at_the_end": {"neighbours": {"Si": {"count": 7, "shortest_Å": 2.84, "mean_Å": 3.03}, "Ti": {"count": 7, "shortest_Å": 2.85, "mean_Å": 3.11}}, "charge_e": 1.34, "volume_Å³": 15.4, "moment_μB": 0.0}, "jump_Å": 2.12, "neighbours_left_behind": 8, "other_atoms_that_moved_over_1_Å": ["Si 3.0", "Si 1.6", "Si 1.2", "Si 1.0", "Si 1.0"], "band": [[0.0, 0.0], [0.1, 0.1], [0.4, 0.81], [0.9, 1.38], [1.5, 1.59], [1.8, 1.76], [1.9, 1.46], [2.0, 1.23], [2.1, 1.2], [2.1, 1.12], [2.1, 0.81]], "other_bands'_tops_eV": ["1.81", "2.58 (unfinished)", "3.67 (unfinished)"], "moved_with_spin": false, "rise_in_the_cell's_pressure_from_start_to_top_GPa": 0.47}}, {"cell": 2, "took_the_site_of_a_host_atom": "Ti", "solution_energy_eV": {"r²SCAN": -2.38, "PBEsol": -2.01, "RPBE": -1.92}, "barrier_eV": {"r²SCAN": 3.72, "PBEsol": 3.99, "RPBE": 3.53}, "top_over_the_element_eV": {"r²SCAN": 1.34, "PBEsol": 1.98, "RPBE": 1.61}, "end_over_start_eV": {"r²SCAN": 3.6, "PBEsol": 3.85, "RPBE": 3.43}, "log10_of_the_hop's_rate_per_s": {"100 °C": {"r²SCAN": -37.3, "PBEsol": -40.9, "RPBE": -34.8, "spread": 6.1}, "400 °C": {"r²SCAN": -14.7, "PBEsol": -16.7, "RPBE": -13.3, "spread": 3.4}}, "in_r²SCAN": {"start's_distance_from_the_void_Å": 3.4, "at_the_start": {"neighbours": {"Si": {"count": 9, "shortest_Å": 2.85, "mean_Å": 3.03}, "Ti": {"count": 8, "shortest_Å": 3.09, "mean_Å": 3.49}}, "charge_e": 1.54, "volume_Å³": 15.3, "moment_μB": 0.0, "atoms_near": "Si 2.61 0.74 0.88; Si -0.46 -1.91 2.12; Si 1.81 -2.04 0.97; Si -0.36 1.92 -2.15; Si -2.29 1.92 0.54; Si -0.61 1.96 2.27; Ti -2.60 0.24 -1.65; Ti 1.08 -0.03 2.97; Si -0.55 -2.10 -2.35; Si -3.04 -0.27 1.00; Si -2.37 -2.15 -0.42; Ti 2.04 -2.12 -1.80; Ti -0.26 3.46 0.03; Ti -0.24 -3.51 -0.10; Ti 2.21 2.40 -1.49"}, "host_atoms_displaced_over_1_Å_at_the_start": {"Si": 14, "Ti": 10}, "rise_in_the_cell's_pressure_on_insertion_GPa": 2.43, "estimated_change_at_a_relaxed_volume_eV": {"solution_energy": -0.21, "barrier": -0.51}, "at_the_top": {"neighbours": {"Si": {"count": 5, "shortest_Å": 2.58, "mean_Å": 2.94}, "Ti": {"count": 9, "shortest_Å": 2.5, "mean_Å": 3.35}}, "charge_e": null, "moment_μB": 0.0, "atoms_near": "Ti 0.38 1.44 2.01; Si -1.55 -0.51 -1.99; Si 1.58 -2.06 -0.62; Si -2.33 0.65 1.34; Ti 2.45 -1.24 1.64; Si 2.90 1.16 1.07; Ti 0.95 2.15 -2.38; Ti 0.78 -1.02 -3.10; Si 0.65 3.33 0.19; Ti -0.78 -2.95 -1.64; Ti 3.24 -0.04 -1.24; Ti -1.82 2.99 0.37; Ti 0.37 -3.32 1.30"}, "moving_most_across_the_top": "the guest", "at_the_end": {"neighbours": {"Si": {"count": 6, "shortest_Å": 2.63, "mean_Å": 2.99}, "Ti": {"count": 8, "shortest_Å": 2.47, "mean_Å": 3.28}}, "charge_e": null, "moment_μB": 0.0}, "jump_Å": 4.03, "neighbours_left_behind": 15, "other_atoms_that_moved_over_1_Å": ["Ti 1.7", "Si 1.3", "Si 1.1"], "band": [[0.0, 0.0], [0.0, 0.1], [0.1, 0.08], [0.4, 0.29], [1.1, 1.1], [1.6, 1.77], [2.0, 2.23], [2.5, 2.77], [3.0, 3.47], [3.6, 3.75], [4.0, 3.68]], "other_bands'_tops_eV": ["4.12 (unfinished)", "4.73 (unfinished)"], "moved_with_spin": false, "rise_in_the_cell's_pressure_from_start_to_top_GPa": 2.04}}, {"cell": 3, "took_the_site_of_a_host_atom": "Ti", "solution_energy_eV": {"r²SCAN": 1.02, "PBEsol": 0.92, "RPBE": 0.88}, "barrier_eV": {"r²SCAN": 2.1, "PBEsol": 2.06, "RPBE": 1.93}, "top_over_the_element_eV": {"r²SCAN": 3.13, "PBEsol": 2.98, "RPBE": 2.81}, "end_over_start_eV": {"r²SCAN": 0.58, "PBEsol": 0.31, "RPBE": 0.42}, "log10_of_the_hop's_rate_per_s": {"100 °C": {"r²SCAN": -15.5, "PBEsol": -14.9, "RPBE": -13.2, "spread": 2.3}, "400 °C": {"r²SCAN": -2.6, "PBEsol": -2.3, "RPBE": -1.3, "spread": 1.3}}, "in_r²SCAN": {"start's_distance_from_the_void_Å": 1.9, "at_the_start": {"neighbours": {"Si": {"count": 9, "shortest_Å": 2.75, "mean_Å": 2.94}, "Ti": {"count": 7, "shortest_Å": 3.07, "mean_Å": 3.34}}, "charge_e": 1.46, "volume_Å³": 14.4, "moment_μB": 0.0, "cell's_moment_μB": 1.3, "atoms_near": "Si 2.45 1.22 0.25; Si -0.34 -0.55 2.67; Si 0.21 -0.23 -2.75; Si 2.46 -1.41 -0.23; Si -1.53 -2.20 1.14; Si -1.24 1.86 -1.90; Si 0.89 1.84 2.21; Ti -2.15 -0.75 -2.07; Si -2.92 1.20 -0.46; Ti -0.98 3.02 0.50; Ti -2.75 -0.06 1.73; Ti 2.25 -0.43 2.33; Si -0.16 -2.52 -2.13; Ti 0.88 -2.93 1.27; Ti 1.27 3.23 -0.83"}, "host_atoms_displaced_over_1_Å_at_the_start": {"Si": 6, "Ti": 4}, "rise_in_the_cell's_pressure_on_insertion_GPa": 2.8, "estimated_change_at_a_relaxed_volume_eV": {"solution_energy": -0.28, "barrier": -0.12}, "at_the_top": {"neighbours": {"Si": {"count": 8, "shortest_Å": 2.73, "mean_Å": 3.1}, "Ti": {"count": 7, "shortest_Å": 2.79, "mean_Å": 3.25}}, "charge_e": 1.35, "volume_Å³": 15.9, "moment_μB": 0.0, "atoms_near": "Si 0.58 1.04 2.45; Ti 2.01 -1.72 0.89; Ti -1.11 0.70 -2.53; Ti -1.90 1.57 1.50; Si 0.85 -1.18 -2.54; Si -1.37 -0.63 2.58; Si -2.23 -1.38 -1.54; Ti -0.17 -2.98 -0.95; Si -0.31 -2.81 1.52; Si 1.30 1.20 -2.75; Si -1.84 2.60 -0.82; Si 3.25 0.08 -0.63; Ti -2.87 -1.94 0.75"}, "moving_most_across_the_top": "Si, 5.6 Å from the guest", "at_the_end": {"neighbours": {"Si": {"count": 7, "shortest_Å": 2.73, "mean_Å": 2.95}, "Ti": {"count": 8, "shortest_Å": 2.78, "mean_Å": 3.21}}, "charge_e": 1.34, "volume_Å³": 14.7, "moment_μB": 0.1, "cell's_moment_μB": 0.9}, "jump_Å": 2.3, "neighbours_left_behind": 7, "other_atoms_that_moved_over_1_Å": ["Si 2.3", "Ti 1.6", "Si 1.5", "Si 1.5", "Ti 1.1"], "band": [[0.0, 0.0], [0.1, 0.46], [0.1, 1.03], [0.3, 1.2], [1.5, 2.09], [1.8, 2.12], [1.9, 1.94], [2.0, 1.41], [2.1, 1.16], [2.3, 0.8], [2.3, 0.54]], "other_bands'_tops_eV": ["2.39 (unfinished)", "3.48 (unfinished)"], "moved_with_spin": false, "rise_in_the_cell's_pressure_from_start_to_top_GPa": 0.53}}, {"cell": 3, "took_the_site_of_a_host_atom": "Ti", "solution_energy_eV": {"r²SCAN": 0.75, "PBEsol": 0.57, "RPBE": 0.63}, "barrier_eV": {"r²SCAN": 2.7, "PBEsol": 2.79, "RPBE": 2.56}, "top_over_the_element_eV": {"r²SCAN": 3.45, "PBEsol": 3.36, "RPBE": 3.2}, "end_over_start_eV": {"r²SCAN": 1.22, "PBEsol": 1.27, "RPBE": 1.16}, "log10_of_the_hop's_rate_per_s": {"100 °C": {"r²SCAN": -23.5, "PBEsol": -24.8, "RPBE": -21.7, "spread": 3.1}, "400 °C": {"r²SCAN": -7.0, "PBEsol": -7.7, "RPBE": -6.0, "spread": 1.7}}, "in_r²SCAN": {"start's_distance_from_the_void_Å": 1.6, "at_the_start": {"neighbours": {"Si": {"count": 8, "shortest_Å": 2.7, "mean_Å": 2.94}, "Ti": {"count": 10, "shortest_Å": 2.96, "mean_Å": 3.37}}, "charge_e": 1.44, "volume_Å³": 14.2, "moment_μB": 0.0, "atoms_near": "Si 1.85 1.88 0.60; Si -1.63 1.50 1.67; Si -2.35 -1.40 -0.71; Si 1.89 -1.05 -1.91; Si -0.46 -2.75 0.87; Ti -2.02 -1.11 1.86; Ti 0.81 2.15 -1.88; Ti -0.27 -2.53 -1.67; Si 2.51 -0.36 1.70; Si -1.76 2.33 -0.88; Ti 2.03 -2.50 0.36; Si -0.04 -0.49 -3.30; Ti 0.88 1.34 2.98; Ti -2.30 0.34 -2.52; Ti 3.35 0.64 -0.91; Ti 0.60 -1.61 3.10"}, "host_atoms_displaced_over_1_Å_at_the_start": {"Si": 1, "Ti": 2}, "rise_in_the_cell's_pressure_on_insertion_GPa": 2.89, "estimated_change_at_a_relaxed_volume_eV": {"solution_energy": -0.3, "barrier": -0.17}, "at_the_top": {"neighbours": {"Si": {"count": 7, "shortest_Å": 2.68, "mean_Å": 2.93}, "Ti": {"count": 7, "shortest_Å": 2.7, "mean_Å": 3.24}}, "charge_e": 1.32, "volume_Å³": 15.1, "moment_μB": 0.0, "cell's_moment_μB": 0.3, "atoms_near": "Si -1.64 -1.82 1.11; Ti 1.53 2.21 0.21; Si 0.75 -1.73 -2.07; Si 2.59 -1.20 0.18; Si -1.03 2.59 0.73; Ti 0.53 -2.82 0.28; Si 0.12 1.75 -2.32; Ti -2.79 0.46 0.85; Si -0.05 1.53 2.67; Ti 2.49 0.55 -1.95; Si -2.23 1.95 -1.42; Ti -1.40 -2.76 -1.54"}, "moving_most_across_the_top": "the guest", "at_the_end": {"neighbours": {"Si": {"count": 7, "shortest_Å": 2.71, "mean_Å": 2.89}, "Ti": {"count": 9, "shortest_Å": 2.9, "mean_Å": 3.28}}, "charge_e": 1.42, "volume_Å³": 14.2, "moment_μB": 0.0, "cell's_moment_μB": 1.4}, "jump_Å": 3.14, "neighbours_left_behind": 11, "other_atoms_that_moved_over_1_Å": ["Ti 2.2", "Ti 1.8", "Ti 1.8", "Ti 1.7", "Si 1.3", "Si 1.1"], "band": [[0.0, 0.0], [0.0, 0.18], [0.1, 0.68], [0.1, 0.98], [0.2, 1.31], [0.7, 1.8], [2.1, 2.6], [2.9, 2.02], [3.0, 1.35], [3.0, 1.22], [3.1, 1.39]], "band's_warnings": ["neb_end_point"], "other_bands'_tops_eV": ["3.69 (unfinished)", "4.98 (unfinished)"], "moved_with_spin": false, "rise_in_the_cell's_pressure_from_start_to_top_GPa": 0.71}}], "run_times": ["a search for paths on the learned potential PET-MAD-S 1.6 (109 atoms): 3,984 s on 16 vCPUs (Intel Xeon).", "r²SCAN relaxations and elastic bands in our DFT code, for a guest in a void, 10 runs (109 atoms): 20 to 65 s each on one H100.", "searches for saddles and their ends with a learned potential, and not DFT, 6 runs (109 atoms): 4 to 87 s each on one shared H100.", "searches for lower electronic states, and single points in r²SCAN, PBEsol and RPBE, in our DFT code, 8 runs (108 to 109 atoms): 34 to 138 s each on one H100.", "r²SCAN relaxation of an element's crystal in our DFT code (2 atoms): 22 s on 8 vCPUs (AMD EPYC).", "PBEsol relaxation of an element's crystal in our DFT code (2 atoms): 14 s on 8 vCPUs (AMD EPYC).", "RPBE relaxation of an element's crystal in our DFT code (2 atoms): 13 s on 8 vCPUs (AMD EPYC).", "searches for lower electronic states, and single points in r²SCAN, PBEsol and RPBE, in our DFT code, 2 runs (108 atoms): 31 to 33 s each on one H200."]}